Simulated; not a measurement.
{"formula": "Cu3P11", "space_group": "Cm", "property": "relaxed structure and formation energy", "method": {"name": "r²SCAN", "program": "dft", "known_error": "On compounds other than oxides and halides in our tests, it missed measured formation enthalpies by 0.06 eV per atom and volumes by 1.6% on average. Its competing phases and elements may have used any of our builds. Put on one zero, their energies agreed within 0.13 meV per atom in nine of ten, but about one magnetic run in fifty ended in another state."}, "notes": ["The hull is built from a list of measured and predicted phases of these elements, in the same method. Most of those were relaxed by a learned potential and then loosely by DFT, which in a few left the potential's cell as it was.", "In our tests the cohesive energies of 22 transition metals missed by 0.4 eV per atom on average, and a compound carries its elements' errors in proportion.", "A label such as Cu1 counts that element's sites, in the structure's order.", "The formation energy is relative to fcc Cu and black P (measured enthalpies usually start from red P or else from white P, which lies higher).", "Our list of phases has no other structure of this formula, so none was compared."], "structure": {"cell": {"a": 12.616, "b": 7.239, "c": 6.336, "beta": 119.44}, "sites": [["Cu", "2a", 0, 0, 0], ["Cu", "2a", 0.2878, 0, 0.5656], ["Cu", "2a", 0.5789, 0, 0.3892], ["P", "2a", 0.0808, 0, 0.4247], ["P", "2a", 0.4724, 0, 0.9547], ["P", "2a", 0.7988, 0, 0.6075], ["P", "4b", 0.018, 0.2535, 0.5199], ["P", "4b", 0.0679, 0.2624, 0.9092], ["P", "4b", 0.2573, 0.3433, 0.0419], ["P", "4b", 0.3245, 0.2651, 0.4191]], "relaxed_in": "r²SCAN", "before_relaxation": {"source": "a calculated one from the Open Quantum Materials Database", "space_group": "Cm", "cell": {"a": 12.666, "b": 7.279, "c": 6.339, "beta": 119.59}, "sites": [["Cu", "2a", 0, 0, 0], ["Cu", "2a", 0.2924, 0, 0.5702], ["Cu", "2a", 0.585, 0, 0.3924], ["P", "2a", 0.0849, 0, 0.4272], ["P", "2a", 0.4773, 0, 0.9563], ["P", "2a", 0.8045, 0, 0.6112], ["P", "4b", 0.0224, 0.2532, 0.522], ["P", "4b", 0.0723, 0.2624, 0.9125], ["P", "4b", 0.2616, 0.3443, 0.0411], ["P", "4b", 0.3289, 0.2656, 0.4203]]}}, "values": {"formation_energy_eV_per_atom": -0.128, "energy_above_hull_meV_per_atom": 22, "cohesive_energy_eV_per_atom": 3.62, "band_gap_eV": 0.89, "gap_is_direct": false, "least_direct_gap_eV": 1.28, "density_g_per_cm3": 3.5, "volume_Å3_per_atom": 18.0, "magnetic_order": "none", "dimensions_of_bonding": 3, "is_polar": true, "nearest_neighbours_Å": {"P–P": 2.18, "Cu–P": 2.25}, "neighbours": {"Cu1": "4 P (2 at 2.27, 1 at 2.36 and 1 at 2.53 Å) [CuP₄, with angles of 94, 106, 114 and 141°]", "Cu2 and Cu3": "4 P at 2.25 to 2.42 Å [CuP₄, with angles of 97 to 137°]", "P1, P2 and P3": "2 P at 2.19 to 2.20 Å and 2 Cu at 2.31 to 2.53 Å", "P4, P5 and P7": "3 P at 2.18 to 2.23 Å and 1 Cu at 2.25 to 2.28 Å", "P6": "3 P (1 at 2.18, 1 at 2.19 and 1 at 2.27 Å)"}, "shortest_distances_of_other_pairs_Å": {"Cu–Cu": 3.64}, "lowest_mixture_of_other_formulas": [{"formula": "Cu2P7", "space_group": "C2/m", "share_of_atoms": 0.94, "formation_energy_eV_per_atom": -0.154, "structure_is_from": "the Materials Project"}, {"formula": "CuP10", "space_group": "P-1", "share_of_atoms": 0.06, "formation_energy_eV_per_atom": -0.082, "structure_is_from": "the Materials Project"}], "energy_above_that_mixture_meV_per_atom": 22}, "notes_on_the_results": {"notes": ["DFT reaches this structure both by itself and after a learned potential has taken the relaxation's first steps. No distortion of lower symmetry was looked for, except any that an order of spins or orbitals brings, so the crystal may be unstable against one.", "Through its 4 P, each Cu shares corners with 2 Cu (Cu–P–Cu 102 to 152°).", "No moments survive from a start with parallel spins.", "The band gap is indirect, from a point near k = (0.1, 0, 0.02) to a point near k = (0.32, 0.27, −0.38). The least direct gap lies at a point near k = (0.04, 0.03, −0.37). Here k is in the reciprocal axes of the conventional cell.", "At its size, the gap in r²SCAN is typically 20 to 40% too narrow, by our tests, and can be under half the real one."]}, "run_times": {"relaxation_and_ground_state": ["The learned potential PET-MAD, first guess at the structure, which DFT may not use (14 atoms): 13 s on 4 vCPUs (AMD EPYC).", "r²SCAN single point, 3 runs (14 atoms): from 21 s (32 k-points, spin-polarised) to 27 s (144 k-points) on 4 vCPUs (AMD EPYC), summing to 70 s.", "r²SCAN single point (14 atoms, 192 k-points): 11 s on 16 vCPUs (AMD EPYC).", "r²SCAN relaxation (14 atoms, 72 k-points, 7 steps): 11 s on 16 vCPUs (AMD EPYC).", "r²SCAN relaxation (14 atoms, 32 k-points, 5 steps): 18 s on 4 vCPUs (AMD EPYC).", "r²SCAN single point with band energies, 3 runs (14 atoms, 105 k-points): from 10 s (bands at 32 k-points) to 18 s (bands at 155 k-points) on 16 vCPUs (AMD EPYC), summing to 41 s.", "Together these used 24 vCPU-minutes."]}}